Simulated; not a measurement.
{"formula": "Tm2O2(CN2)", "space_group": "P-3m1", "property": "relaxed structure and formation energy", "method": {"name": "r²SCAN", "program": "our DFT code", "known_error": "On compounds of trivalent lanthanides with 4f in the core in our tests, it missed measured volumes by 1.5% and five formation enthalpies by 0.1 eV per atom on average. Its competing phases and elements may have used one too. Put on one zero, their energies agreed within 0.13 meV per atom in nine of ten, but about one magnetic run in fifty ended in another state."}, "notes": ["A learned potential took the relaxation's first steps, and DFT finished it. No distortion of lower symmetry was looked for, except any that an order of spins or orbitals brings, so the crystal may be unstable against one.", "The hull is built from a list of measured and predicted phases of these elements, in the same method. Most of those were relaxed by a learned potential and then loosely by DFT, which in a few left the potential's cell as it was.", "Tm is calculated as trivalent, with its 4f electrons held in the core, so their moment and levels are left out. Its PAW file is pslibrary's, regenerated with an added f projector that was set by agreement with VASP.", "The gap in r²SCAN is usually too narrow, but the 4f levels that are left out, above all Pr's and Tb's, can really lie inside a wide gap, and make the real one narrower still."], "values": {"formation_energy_eV_per_atom": -2.472, "energy_above_hull_meV_per_atom": 0, "band_gap_eV": 4.44, "gap_is_direct": true, "least_direct_gap_eV": 4.44, "density_g_per_cm3": 7.38, "volume_Å3_per_atom": 13.17, "magnetic_order_without_4f_moments": "none", "dimensions_of_bonding": 3, "is_polar": false, "nearest_neighbours_Å": {"C–N": 1.23, "Tm–O": 2.18}, "neighbours": {"Tm": "4 O (3 at 2.18 and 1 at 2.25 Å) and 3 N at 2.52 Å", "C": "2 N at 1.23 Å (180° apart)", "O": "4 Tm (3 at 2.18 and 1 at 2.25 Å)", "N": "1 C at 1.23 Å and 3 Tm at 2.52 Å"}, "shortest_distances_of_other_pairs_Å": {"Tm–Tm": 3.53}, "lowest_mixture_of_other_formulas": [{"formula": "Tm2(CN2)3", "space_group": "R-3c", "share_of_atoms": 0.524, "formation_energy_eV_per_atom": -0.962, "structure_is_by_analogy": true}, {"formula": "Tm2O3", "space_group": "Ia-3", "share_of_atoms": 0.476, "formation_energy_eV_per_atom": -4.005, "structure_is_from": "the Materials Project"}], "energy_above_that_mixture_meV_per_atom": -62}, "structure": {"cell": {"a": 3.628, "c": 8.085}, "sites": [["Tm", "2d", "1/3", "2/3", 0.3242], ["C", "1a", 0, 0, 0], ["O", "2d", "1/3", "2/3", 0.6024], ["N", "2c", 0, 0, 0.1517]], "relaxed_in": "r²SCAN", "before_relaxation": {"source": "a calculated one from the Materials Project", "space_group": "P-3m1", "cell": {"a": 3.664, "c": 8.135}, "sites": [["Tm", "2d", "1/3", "2/3", 0.3242], ["C", "1a", 0, 0, 0], ["O", "2d", "1/3", "2/3", 0.6026], ["N", "2c", 0, 0, 0.1519]]}}, "notes_on_the_results": {"notes": ["The formation energy is relative to hcp Tm (with weak ferromagnetic 5d moments in r²SCAN; another order or stacking of that metal may lie slightly lower), graphite, O₂ molecules and N₂ molecules.", "An estimate puts this formula's other structure higher. It rests on a stored DFT result in VASP's r²SCAN, shifted by a fit to the scale of our DFT code's r²SCAN. Only the shift depends on a structure that a learned potential relaxed. The nearest is in space group P6_3/mmc, and is estimated to lie about 5 meV per atom higher.", "The relaxed crystal is itself among the listed phases, one from the Materials Project, and the Materials Project or the COD lists a sample in its space group.", "Formation energies here have false steps from one lanthanide to the next. In our tests against measurement, and relative to La₂O₃, the sesquioxides in plain r²SCAN are bound too weakly by 0.4 eV for each Pr, 0.25 for Nd and 0.1 for Sm, and too strongly for Tb to Tm. The steps are smaller in alloys. The energy above the hull mostly cancels these steps. These calculations overstate the lanthanides' contraction. In our r²SCAN tests against measured cells, insulators' volumes were typically 2% too large with Pr or Nd and 1 to 2% too small with Dy to Tm, against 0.5% too large with Y, La or Lu.", "No moments survive from a start with parallel spins.", "The band gap is direct, at Γ. The valence bands are as high at a point near k = (0.05, 0, 0.1), to within 0.01 eV. Here k is in the reciprocal axes of the conventional cell."]}, "run_times": {"relaxation_and_ground_state": ["Our DFT code, r²SCAN single point, 2 runs (7 atoms): 7 s (144 k-points, spin-polarised) and 8 s (500 k-points) on 4 vCPUs (AMD EPYC).", "Our DFT code, r²SCAN relaxation (7 atoms, 144 k-points, 5 steps): 7 s on 4 vCPUs (AMD EPYC).", "Our DFT code, r²SCAN single point with band energies, 3 runs (7 atoms, 144 k-points): from 4 s (bands at 69 k-points) to 6 s (bands at 11 k-points) on 4 vCPUs (AMD EPYC), summing to 15 s.", "Together these used 2.5 vCPU-minutes."]}}